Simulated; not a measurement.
{"material": "amorphous C₅₄Si₄₆ at 2.310 g/cm³", "nominal_atomic_percent": {"C": 54.0, "Si": 46.0}, "how_its_cells_were_made": "Learned potentials (NEPs) cooled 6 melts of about 100 atoms (starting temperature 3300 to 3600 K) at 7.2 to 7.8 K/ps, at the stated density. Of several coolings of each, the amorphous one of lowest energy was annealed by the learned potential PET-MAD. The amorphous ones were 6 from the NEP fitted to PBEsol. VASP, in r²SCAN+rVV10 without spin, then relaxed each glass's atoms at 0 K. Springs hindered gas molecules from forming while it was hot. The density is an input. So fast a quench leaves far more dangling bonds than a real film has, and the composition may really crystallise or unmix.", "cell": "Number 6 of 6. One cell's values scatter about the glass's.", "atoms_in_the_cell": {"C": 54, "Si": 46}, "structure": {"method": "A learned potential's quench, last relaxed in r²SCAN+rVV10 by our DFT code.", "cubic_cell_side_angstrom": 11.173, "positions_angstrom": {"C": [[10.47, 9.5, 6.2], [3.16, 1.64, 0.1], [5.69, 6.15, 1.32], [4.39, 7.89, 5.65], [7.55, 1.23, 10.87], [4.74, 9.66, 7.77], [5.3, 0.05, 5.49], [2.52, 2.44, 3.06], [8.53, 0.55, 8.05], [8.13, 6.25, 10.55], [2.05, 5.39, 10.53], [5.3, 10.2, 2.65], [2.99, 2.51, 6.04], [8.41, 9.36, 10.23], [8.21, 10.3, 4.29], [0.74, 3.97, 5.78], [6.45, 7.46, 8.49], [3.93, 9.4, 2.88], [7.29, 3.86, 9.24], [0.29, 0.96, 6.99], [0.04, 9.51, 7.62], [4.57, 2.51, 8.65], [5.64, 9.85, 10.86], [10.82, 8.54, 3.11], [2.09, 7.61, 1.28], [7.73, 10.91, 7.28], [4.67, 1.65, 0.47], [5.42, 3.04, 0.47], [1.32, 2.88, 8.92], [1.2, 7.27, 5.99], [1.5, 10.28, 4.65], [6.6, 1.43, 2.71], [9.63, 10.93, 1.53], [5.66, 1.32, 8.66], [10.86, 7.76, 0.24], [0.27, 5.96, 8.19], [5.31, 7.47, 1.42], [8.06, 8.48, 2.04], [10.5, 0.6, 10.18], [10.38, 4.06, 10.36], [2.51, 10.63, 5.8], [2.38, 7.84, 9.11], [1.46, 10.57, 1.32], [2.46, 11.1, 9.1], [2.63, 4.72, 0.73], [4.94, 5.4, 9.99], [8.37, 4.0, 1.14], [0.08, 5.36, 2.2], [3.49, 5.37, 7.29], [8.46, 7.16, 2.01], [3.27, 1.22, 3.35], [2.95, 6.26, 3.81], [0.36, 2.4, 0.94], [4.07, 9.62, 10.95]], "Si": [[6.78, 8.89, 9.68], [6.33, 9.08, 1.45], [6.7, 5.88, 9.38], [4.02, 7.71, 3.83], [11.12, 11.13, 5.46], [1.13, 2.61, 7.04], [2.67, 10.99, 11.08], [9.25, 9.71, 2.8], [5.51, 3.64, 9.81], [0.7, 4.69, 9.45], [6.54, 11.14, 3.93], [4.55, 4.8, 0.63], [4.13, 9.74, 5.98], [0.89, 7.71, 7.88], [8.89, 11.06, 11.04], [5.85, 0.56, 10.54], [10.44, 4.01, 1.17], [2.94, 6.5, 5.73], [7.18, 2.48, 1.22], [2.06, 3.38, 4.67], [2.15, 2.85, 1.21], [2.88, 1.85, 9.39], [11.13, 0.53, 0.93], [11.12, 2.36, 10.23], [1.9, 5.89, 2.18], [1.43, 7.17, 10.78], [3.7, 8.41, 1.22], [10.37, 0.06, 8.41], [0.42, 8.62, 4.85], [3.64, 0.96, 5.25], [8.63, 4.44, 10.43], [1.54, 10.78, 7.49], [10.33, 6.92, 2.15], [8.68, 9.95, 5.95], [5.33, 7.99, 7.26], [7.58, 5.77, 1.18], [2.43, 10.63, 2.98], [4.98, 0.86, 2.18], [3.88, 3.61, 7.22], [7.48, 1.93, 9.08], [9.2, 7.82, 10.66], [5.84, 0.0, 7.32], [0.43, 5.59, 6.48], [3.45, 9.44, 9.16], [3.33, 6.0, 9.12], [0.66, 8.85, 1.48]]}}, "density": {"method": "It's an input.", "g_per_cm3": 2.31}, "pressure": {"method": "The static pressure at that density, in r²SCAN+rVV10 by our DFT code.", "known_error": "It was within 1.5 GPa of VASP's in 19 films. It depends on the quench, and isn't a prediction of a deposited film's stress.", "gpa": -8.8}, "thermal_conductivity": {"method": "Calculated by the harmonic theory of Allen and Feldman, in r²SCAN+rVV10 without spin, by our plane-wave PAW DFT code. That relaxed the cell's atoms again at its volume, to 0.003 eV/Å, and found its force constants by perturbation theory, at 500 eV and the k-point (¼, ¼, ¼). They were interpolated to 4×4×4 wavevectors. The long-ranged forces of the Born charges are left out in this cell, where the filled and empty levels at that k-point, which may be a defect's, lie within 0.5 eV, and the levels there are smeared by 0.05 eV. A mode's diffusivity sums its couplings to the others by the heat flux, and we gave that sum's delta function a Gaussian's standard deviation of 1.7 meV, which is four spacings of the lower half of the modes. The modes have Bose–Einstein statistics, and the structure is frozen at every temperature. Anharmonicity, the long free paths of sound waves, any electrons' heat and a film's interfaces are left out.", "known_error": "It failed its check, and can read far too low. For 17 films of silicon nitride, silicon and carbon at room temperature, it gave a median 0.7 of the measured value, and 0.4 to 1.0 for eight in ten. It told them apart no better than one constant does. Hydrogenated silicon came out at a third of the measured value, and a bulk diamond-like carbon at under a tenth. Three carbon films read 0.8 to 1.5 at room temperature, and 0.4 to 0.9 at 100 K.", "cautions": ["Some of these results are doubtful; see the notes after them."], "at_300_k_w_per_m_k": 1.04, "along_x_y_and_z_at_300_k_w_per_m_k": [1.08, 1.13, 0.91], "by_temperature_w_per_m_k": {"100 K": 0.42, "150 K": 0.665, "200 K": 0.84, "250 K": 0.959, "300 K": 1.04, "400 K": 1.14, "500 K": 1.2, "600 K": 1.23}, "notes_on_the_results": {"cautions": ["In this cell, halving or doubling the Gaussian changes the value at 100 K by 19%."]}}, "notes_on_the_results": {"remarks": ["The cells that count have small voids, as 4% of their volume lies over 2.5 Å from any atom."]}, "run_times": ["r²SCAN+rVV10 relaxation, perturbation theory and Allen–Feldman sums in our DFT code (100 atoms): 501 s on 16 vCPUs (AMD EPYC)."]}